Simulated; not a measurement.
{"formula": "Li4CoH6", "space_group": "P4/mnc", "property": "plasma frequency and Fermi velocity", "method": {"name": "r²SCAN", "program": "The DFT code and BoltzTraP2 26.3.1", "known_error": "In our tests on 28 metals, its plasma frequencies missed the measured ones by 13% in the median and were mostly too high, most of all in the magnets Fe and FeSn, at 1.7 and 2.6 times the measured."}, "notes": ["BoltzTraP2 interpolated the bands from 168 irreducible k-points. The sums over the Fermi surface are at 300 K, without spin–orbit coupling. The plasma frequency is Drude's, unscreened. All electrons are taken to have one mean free path λ, which isn't calculated. Correlations that make electrons heavier are left out.", "These are the figures of the magnetic order that is given, and can change much with that order.", "The remaining notes are on the crystal's structure and ground state.", "r²SCAN can give a metal moments that are too large, or that the real one lacks, and can choose the wrong order.", "r²SCAN puts the magnetic metals Cr, Fe and Co too low in energy beside many of their compounds, so this crystal's energy above the hull may be too high."], "caution": "The crystal's structure or ground state is in some doubt; see the notes after the results.", "values": {"plasma_frequency_eV": 2.83, "rms_fermi_velocity_1e5_m_per_s": 6.19, "resistivity_times_mean_free_path_1e-16_ohm_m2": 38.1}, "structure": {"cell": {"a": 5.639, "c": 5.733}, "sites": [["Li", "8g", 0.2, 0.7, 0.25], ["Co", "2a", 0, 0, 0], ["H", "4e", 0, 0, 0.2771], ["H", "8h", 0.0566, 0.2791, 0]], "relaxed_in": "r²SCAN", "starting_structure": "a calculated one from the Alexandria database"}, "ground_state": {"method": "r²SCAN", "program": "dft", "energy_above_hull_meV_per_atom": 36, "magnetic_order": "antiferromagnetic", "kind_of_order_is_decided_in_this_method": false}, "notes_on_the_results": {"notes": ["On their own k-mesh, these sums have 0.066 states per eV and atom at the Fermi level.", "The resistivity times λ is 37.7 × 10⁻¹⁶ Ω m² in the ab plane and 38.9 along c, with a harmonic mean of 38.1.", "The remaining notes are on the crystal's structure and ground state.", "The magnetic order is undecided, since the lowest states are too close to rank with confidence.", "The ground state's Fermi level lies about 1.0 eV above a gap of about 1.6 eV, with 2 electrons between them for every 22 atoms."]}, "run_times": {"this_property": ["r²SCAN single point with band energies, 3 runs (22 atoms, 490 k-points, spin-polarised): from 17 s (bands at 65 k-points) to 31 s (bands at 168 k-points) on 16 vCPUs, summing to 65 s.", "BoltzTraP2, band interpolation and Boltzmann transport, 2 runs (22 atoms, 6 bands): 4 s (65 irreducible k-points) and 4 s (168 irreducible k-points) on 4 vCPUs (AMD EPYC).", "Together these used 18 vCPU-minutes."]}}